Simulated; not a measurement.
{"property": "capture of carriers at a defect's level", "host": "Hf₀.₅Zr₀.₅O₂ in hafnia's polar orthorhombic form, with Hf and Zr in alternate (001) planes", "formula": "HfZrO4", "space_group": "Pc", "defect": "N on a site of O next to Y on a site of Hf", "symbol": "N_O–Y_Hf", "level": "(+2/+1)", "lies_on": "site 1 of O's 4 kinds (1 Hf and 2 Zr at a mean 2.11 Å in the crystal)", "series": ["Capture at the levels of N_O–Y_Hf in Hf₀.₅Zr₀.₅O₂ in hafnia's polar orthorhombic form, with Hf and Zr in alternate (001) planes", "Capture at the (+2/+1) level of N_O in Hf₀.₅Zr₀.₅O₂ in hafnia's polar orthorhombic form, with Hf and Zr in alternate (001) planes, alone and with a neighbouring defect", "Capture at the (+2/+1) level of Y_Hf in Hf₀.₅Zr₀.₅O₂ in hafnia's polar orthorhombic form, with Hf and Zr in alternate (001) planes, alone and with a neighbouring defect"], "method": "Every value is calculated by DFT, and not measured, in our plane-wave PAW DFT code. Each is under its method's name: the screened hybrid HSE06; DD-r²SCAN, which is r²SCAN with a share of 1/ε∞ = 0.205 of unscreened exact exchange; the middle-range hybrid HISS; or plain r²SCAN, whose gap is too narrow. The cell has 144 sites, on r²SCAN's lattice, with one mean-value k-point and smooth cutoffs centred on 510 eV (HSE06 and HISS) and 540 eV (DD-r²SCAN and r²SCAN). Each charge's start came from a search of many sites, shapes and spins in r²SCAN and HSE06, on an earlier build. HSE06 relaxed those starts. To find two states that a downhill path joins, one charge's structure is then given the other charge and relaxed. Each method relaxed both states at those spins, and followed each along the line through the minima, with closed shells kept unpolarised. Lower electronic states were searched for at both minima's structures, and not at the other points. The points take a looser SCF tolerance than the default, which moved a test's energy by under 0.2 meV. Where the carrier leaves its orbital on the defect, the difference of the two curves is extended as a straight line. Levels have Kumagai and Oba's correction (Phys. Rev. B 89, 195205), and count from that method's own band edges. The ions beyond the cell are added, as a second vibration that a point charge displaces, to the relaxation energies, Huang–Rhys factors, light, barriers and cross-sections. Cross-sections follow Alkauskas, Yan and Van de Walle (Phys. Rev. B 90, 075202), on each method's anharmonic curves. All take HSE06's electron–phonon coupling with the bands within 26 meV of the edge, uncorrected for the cell's charge, and a point charge's Sommerfeld factor at HSE06's harmonic mean mass. That analysis is by our own code. There is no spin–orbit coupling, dispersion term, vibrational entropy or narrowing of the gap by vibrations.", "lab_check": {"result": "This kind missed most of the marks that were set before it was compared with measurements. Only its levels passed. The figures are HSE06's, mostly for Si, Ge and GaN, and no gate oxide or silicon nitride was checked.", "levels": "Passed in HSE06 and DD-r²SCAN, and missed in the other two. 55 of 57 were found, and missed by 0.13 eV on average (10% of the gap), and by up to 0.67. DD-r²SCAN's missed by 0.13, HISS's by 0.18 and r²SCAN's by 0.28. Differences within a host missed by 0.14 eV, which is 90% of their mean size, though those over 0.2 eV had the right sign in 93% of pairs. The only three in oxides (Ga₂O₃ and ZnO) were all about 0.4 eV too shallow (34 to 71% of their depth). HSE06's gaps of GaN and AlN are 8% too narrow, and the other hybrids' 5 to 16% too wide. Oxides' gaps may be further off.", "relaxation_energies": "Missed. 20 were too large by 0.17 eV on average (53% of the measured mean), as an offset and not a factor, and the other hybrids' were larger still. In GaN about 0.07 eV of that comes from how the measured ones are defined. Changes within a host were good to 28%, and those over 0.1 eV had the right sign in 96% of pairs. Ten phonon energies were 37% too low, largely as they leave out the ions beyond the cell.", "light": "Missed. All 16 energies were too low, by 0.45 eV on average (17%; DD-r²SCAN's missed by 12% and HISS's by 11%) and by up to 1.3 in ZnO, though changes over 0.2 eV within a host all had the right sign. Ten widths in GaN were within 11% on average, but their order was unreliable.", "cross_sections": "Missed badly. 30 of 44 got a value. The 16 that release under three times their relaxation energy were off by a median factor of 10, and by up to 10⁵. The other 14 were off by a median factor of about 6,000, and by up to 10¹⁰ or more, nearly all too low, as were all 7 at attractive centres.", "barriers": "Missed. The cross-sections' own had a value for only 11, which missed by 0.02 eV on average, or as much as their size. Of the 16 classical barriers on the curves, 8 were under 0.1 eV, and the rest were 0.12 to 2.3 eV. So a high barrier or a small cross-section here doesn't show that the real capture is slow."}, "known_error": "A random sample, of 69 levels of 25 defects, was repeated in HSE06 in a cell about twice as large, at one k-point. In gaps over 2 eV the levels moved by 0.3% of the gap on average, the relaxation energies by 1.5% of their mean and the barriers by 5% of theirs. In narrower gaps those were 1.3%, 7% and 27%, the last mostly in a few cases. Cross-sections typically moved under twofold, but at worst by over 10⁵ (in Ge). By the later, fuller set of those repeats, about one in nine distances between the minima, and one in seven Huang–Rhys factors, moved by 10% or more. Searching 26 crossings in all coordinates changed their barriers by about 20% of their mean, and lowered 5 by over 0.1 eV. In a small cell, VASP's HSE06 repeated 172 sums of the two relaxation energies to 0.3% of their mean in the wider gaps, and to 0.5% in the narrower. In one more it ended in another electronic state, and was 55% higher. A barrier that rests on an extended curve is rough. Searching 61 defects again, with three times the random moves, found a lower state at 7 of their 183 stable charges (4%).", "definitions": "Q is the mass-weighted distance along the straight line from the higher charge's minimum (x = 0) to the lower's (x = 1). A charge's relaxation energy is its energy at the other's structure above its own minimum. Its phonon energy is from the cell's curvature along Q about that minimum, and its Huang–Rhys factor counts the phonons in its relaxation. A barrier on the curves is the least classical energy at which the two states meet, with the carrier at its band's edge. Tunnelling or a crossing off the line can make a real activation energy far lower, and a repulsive centre's field adds to it. Marcus's is (released − λ)²/4λ, for the mean relaxation energy λ, where the two are within twofold. A capture is inverted if it releases more than the final charge's relaxation energy. Light's energies are vertical ones, between the level and that band's edge. They're given where they lie in the gap and both charges keep the carrier on the defect, and don't show that it glows. A width is at half height, for a Gaussian. It takes one vibration along the line for all those in the cell, and so is narrower than they would give wherever soft and stiff ones both take part. A cross-section is for direct capture by many phonons alone, into one final structure, and is the coefficient over √(3kT/m), with the density-of-states mass. It leaves out capture through excited or hydrogen-like states, other vibrations, Auger capture and light, so a real one can be far larger. The carrier is taken to be in its band, though many oxides trap holes by themselves. A host's atom between the sites, with an empty site beside it, has sometimes just swung aside by about 1 Å, with its bonds whole. A small v is a vacancy.", "notes_with_values_in_HSE06_unless_they_name_another_method": ["In this host HSE06 traps a hole with no defect, about 0.35 eV from its band's edge. So a defect binds one only by as much as its level is deeper than that.", "Some of these results are doubtful; see the notes after them."], "band_gap_eV": {"HSE06": 5.62, "DD-r²SCAN": 6.33, "HISS": 6.49, "r²SCAN": 4.47}, "level_above_valence_band_eV": {"HSE06": 1.9, "DD-r²SCAN": 2.05, "HISS": 2.36, "r²SCAN": 0.97}, "distance_between_the_minima_u½Å": {"HSE06": 5.78, "DD-r²SCAN": 5.75, "HISS": 5.77, "r²SCAN": 5.73}, "longest_move_of_an_atom_Å": {"HSE06": 0.78, "DD-r²SCAN": 0.78, "HISS": 0.79, "r²SCAN": 0.77}, "part_of_each_relaxation_energy_from_ions_beyond_the_cell_eV": 0.29, "states": [{"charge": 2, "net_spin_μB": 0, "structure_in_HSE06": "One N lies between the sites, with 2 O at 1.43 to 1.44 Å and 2 Zr at 2.11 to 2.28 Å. One Y lies on a 7-fold site of Hf, with 7 O at 2.14 to 2.98 Å. A 3-fold site of O is empty, 1.24 Å from the N and 2.23 Å from the Y. Those two atoms are 3.40 Å apart.", "relaxation_is_a_rough_one_from_an_extended_curve_in": "r²SCAN", "relaxation_energy_eV": {"HSE06": 2.44, "DD-r²SCAN": 2.46, "HISS": 2.79, "r²SCAN": 1.82}, "phonon_energy_meV": {"HSE06": 70, "DD-r²SCAN": 69, "HISS": 76, "r²SCAN": 63}, "Huang_Rhys_factor": {"HSE06": 34.0, "DD-r²SCAN": 35.0, "HISS": 37.0, "r²SCAN": 28.0}}, {"charge": 1, "net_spin_μB": 1, "structure_in_HSE06": "One N lies 0.63 Å from a 3-fold site of O, with 1 O at 1.35 Å, 2 Zr at 2.17 to 2.24 Å and 1 Y at 2.59 Å. One Y lies on a 7-fold site of Hf, with 7 O at 2.16 to 3.04 Å and 1 N at 2.59 Å. Those two atoms are 2.59 Å apart. Of the host's other atoms, these have drawn apart: Zr–O from 2.16 to 3.07 Å.", "relaxation_is_a_rough_one_from_an_extended_curve_in": "HSE06, DD-r²SCAN, HISS and r²SCAN", "relaxation_energy_eV": {"HSE06": 4.0, "DD-r²SCAN": 4.3, "HISS": 4.54, "r²SCAN": 3.78}, "phonon_energy_meV": {"HSE06": 31, "DD-r²SCAN": 31, "HISS": 33, "r²SCAN": 30}, "Huang_Rhys_factor": {"HSE06": 120.0, "DD-r²SCAN": 130.0, "HISS": 130.0, "r²SCAN": 120.0}}], "electron_capture": {"reaction": "N_O–Y_Hf(+2) + e⁻ → N_O–Y_Hf(+1)", "centre": "attractive", "energy_released_eV": {"HSE06": 3.72, "DD-r²SCAN": 4.28, "HISS": 4.13, "r²SCAN": 3.5}, "barrier_rests_on_an_extended_curve_in": "HSE06, DD-r²SCAN, HISS and r²SCAN", "barrier_on_the_curves_eV": {"HSE06": 0.01, "DD-r²SCAN": 0.0, "HISS": 0.03, "r²SCAN": 0.01}, "Marcus's_barrier_eV": {"HSE06": 0.02, "DD-r²SCAN": 0.06, "HISS": 0.01}, "no_cross_section": "No usable electron–phonon coupling was obtained."}, "hole_capture": {"reaction": "N_O–Y_Hf(+1) + h⁺ → N_O–Y_Hf(+2)", "centre": "repulsive", "energy_released_eV": {"HSE06": 1.9, "DD-r²SCAN": 2.05, "HISS": 2.36, "r²SCAN": 0.97}, "barrier_on_the_curves_eV": {"DD-r²SCAN": 0.07, "HISS": 0.07}, "Marcus's_barrier_eV": {"HSE06": 0.14, "DD-r²SCAN": 0.13, "HISS": 0.12}, "no_cross_section": "No usable electron–phonon coupling was obtained."}, "agreement_between_methods": {"the_level_lies": {"in the gap's lower half": "HSE06, DD-r²SCAN, HISS and r²SCAN"}, "the_lower_barrier_on_the_curves_is": {"the electron's": "HSE06, DD-r²SCAN and r²SCAN", "neither, within 0.05 eV or both too high": "HISS"}, "the_electron's_capture_is": {"not inverted": "HSE06, DD-r²SCAN, HISS and r²SCAN"}, "the_hole's_capture_is": {"not inverted": "HSE06, DD-r²SCAN, HISS and r²SCAN"}, "range_of_λ_among_the_hybrids_as_percent_of_its_mean": 13}, "atoms_in_HSE06": {"orbital_that_takes_the_carrier": "By Löwdin's projections at x = 0.43 and one k-point, which can make like atoms differ, it has 46% on N1 (mostly p), 25% on O1 (mostly p) and 9% on O2 (mostly p), and 1% on the half of the atoms that is furthest from the defect.", "bonds_and_near_distances_that_change_most_Å_from_+2_to_+1": ["O1–N1 1.434 → 2.628", "N1–Y1 3.396 → 2.586", "Zr3–O2 2.708 → 3.073", "O1–Hf2 2.426 → 2.105", "Hf3–N1 3.265 → 2.961", "O1–Hf1 2.223 → 2.049"], "columns": "atom | place at x = 0, in Å from the defect's middle | move to x = 1, in Å | moments at x = 0 and 1, in μB | Bader charges likewise", "nearest_atoms": ["N1 | 0.76 0.62 1.18 | -0.28 -0.13 -0.71 | 0.00 0.57 | -0.28 -0.58", "Y1 | -0.68 -0.82 -1.53 | 0.05 0.03 0.05 | 0.00 0.04 | 2.27 2.27", "O1 | 1.12 0.37 2.54 | 0.05 -0.23 0.43 | 0.00 0.03 | -0.93 -1.36", "O2 | 2.02 0.85 0.51 | -0.24 -0.06 -0.25 | 0.00 0.23 | -0.92 -0.84", "Zr1 | 1.83 -1.19 1.05 | -0.07 0.10 0.15 | 0.00 0.01 | 2.62 2.66", "O3 | -1.51 1.01 -2.28 | -0.01 0.00 0.01 | 0.00 0.00 | -1.37 -1.38", "O4 | -2.01 -1.86 -0.12 | 0.01 0.01 0.00 | 0.00 0.00 | -1.39 -1.39", "O5 | -2.24 -1.87 -2.76 | 0.02 0.01 0.01 | 0.00 0.00 | -1.38 -1.38", "Zr2 | -1.00 2.08 1.15 | 0.00 -0.02 -0.05 | 0.00 0.04 | 2.70 2.71", "O6 | 1.17 0.25 -2.20 | -0.02 0.07 -0.13 | 0.00 0.01 | -1.38 -1.37", "O7 | 0.53 -2.25 -2.79 | 0.00 0.02 0.03 | 0.00 0.00 | -1.39 -1.40", "O8 | 0.64 -2.20 -0.21 | 0.03 -0.01 0.07 | 0.00 0.01 | -1.39 -1.38", "O9 | -2.43 0.81 0.25 | -0.07 0.03 0.02 | 0.00 0.00 | -1.39 -1.38", "O10 | 0.46 2.97 2.41 | 0.01 -0.08 -0.05 | 0.00 0.00 | -1.38 -1.39", "Hf1 | 2.09 2.04 3.66 | -0.05 -0.15 -0.04 | 0.00 0.01 | 2.79 2.79", "Hf2 | -0.67 -0.84 3.63 | 0.08 0.06 0.01 | 0.00 0.00 | 2.78 2.79", "Hf3 | 1.97 1.96 -1.54 | -0.01 0.04 -0.07 | 0.00 0.01 | 2.77 2.76", "Zr3 | 4.41 1.94 1.17 | 0.06 0.02 -0.01 | 0.00 0.00 | 2.73 2.71"]}, "curves_in_HSE06": {"columns": "x | Q in u½Å | the cell's energy in eV above its own minimum, of N_O–Y_Hf(+2) | of N_O–Y_Hf(+1). Brackets mark a point that the curve leaves out, as one charge's electrons are changing their state there or before it, and a dash one that wasn't obtained.", "points": ["-0.28 | -1.63 | 2.675 | –", "-0.23 | -1.31 | 1.456 | –", "-0.16 | -0.94 | 0.622 | (4.077)", "-0.13 | -0.73 | 0.334 | (3.778)", "0.00 | 0.00 | 0.000 | (3.300)", "0.14 | 0.83 | 0.219 | 2.772", "0.29 | 1.65 | 0.627 | 1.892", "0.43 | 2.48 | 1.030 | 1.161", "0.57 | 3.30 | 1.371 | 0.647", "0.71 | 4.13 | 1.657 | 0.293", "0.86 | 4.95 | 1.910 | 0.075", "1.00 | 5.78 | 2.157 | 0.000", "1.20 | 6.91 | 2.553 | 0.155", "1.38 | 7.99 | (3.089) | 0.622", "1.56 | 9.02 | – | 1.432", "1.74 | 10.03 | – | 2.644"]}, "host_crystal": {"primitive_cell_Å": ["0.0000 5.0511 0.0000", "-0.0077 0.0000 5.0781", "5.2654 0.0000 -0.0080"], "supercell_matrix": [[-2, 1, -1], [1, -2, -1], [-1, -2, 1]], "nearest_image_Å": 12.5, "means_over_directions_in_r²SCAN": {"optical_permittivity": 4.88, "static_permittivity": 23.6, "mean_longitudinal_optical_phonon_meV": 83}, "masses_of_one_band_and_valley_in_HSE06": {"electron": {"density_of_states": 1.8, "harmonic_mean": 1.8}, "hole": {"density_of_states": 2.5, "harmonic_mean": 1.7}}}, "notes_on_the_results": {"notes_with_values_in_HSE06_unless_they_name_another_method": ["In N_O–Y_Hf(+2), N has left its site.", "At the other charge's structure N_O–Y_Hf(+2) has a lower electronic state than the one whose values are given: by 0.27 eV in HSE06 (net spin 0 μB), 0.57 eV in DD-r²SCAN (net spin 2 μB) and 0.59 eV in HISS (net spin 2 μB).", "In HSE06, DD-r²SCAN, HISS and r²SCAN an atom moves by over 0.6 Å, so one straight vibration describes the change only roughly."]}, "run_times": ["HSE06 relaxation and search for lower electronic states in our DFT code, 3 runs (144 atoms): 29 to 45 s each on one H100.", "HSE06 in our DFT code: both charges' relaxations, the points of both curves, and the searches for lower electronic states (144 atoms): 280 s on one H100.", "HSE06 relaxation of the perfect supercell, and band edges in the primitive cell, in our DFT code (144 atoms): 24 s on one H200.", "HSE06 electron–phonon couplings with the band edges in our DFT code (144 atoms): 72 s on one H100.", "DD-r²SCAN in our DFT code: both charges' relaxations, the points of both curves, and the searches for lower electronic states (144 atoms): 424 s on one H100.", "DD-r²SCAN relaxation of the perfect supercell, and band edges in the primitive cell, in our DFT code (144 atoms): 24 s on one H200.", "HISS in our DFT code: both charges' relaxations, the points of both curves, and the searches for lower electronic states (144 atoms): 451 s on one H100.", "HISS relaxation of the perfect supercell, and band edges in the primitive cell, in our DFT code (144 atoms): 34 s on one H200.", "r²SCAN in our DFT code: both charges' relaxations, the points of both curves, and the searches for lower electronic states (144 atoms): 1,491 s on 32 vCPUs (AMD EPYC 9755).", "r²SCAN relaxation of the perfect supercell, and band edges in the primitive cell, in our DFT code (144 atoms): 17 s on 32 vCPUs (AMD EPYC)."]}